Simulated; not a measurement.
{"title": "A matched pair for the selective deposition of HfO₂: Hf(NMe₂)₄, with BuPO₃H₂ as the inhibitor, on W(110) and on HfO₂", "precursor": "Hf(NMe₂)₄ [tetrakis(dimethylamido)hafnium]", "inhibitor": "BuPO₃H₂ [butylphosphonic acid]", "co-reactant": "H₂O [water]", "series": ["Selective deposition: Hf(NMe₂)₄ [tetrakis(dimethylamido)hafnium], after BuPO₃H₂ [butylphosphonic acid], on two surfaces. The first is each member in turn, and the second is amorphous HfO₂ with 6.7 OH per nm²", "Selective deposition: Hf(NMe₂)₄ [tetrakis(dimethylamido)hafnium], after each inhibitor, on two surfaces. The first is bare W(110), and the second is amorphous HfO₂ with 6.7 OH per nm²", "Selective deposition: Hf(NMe₂)₄ [tetrakis(dimethylamido)hafnium], after BuPO₃H₂ [butylphosphonic acid], on two surfaces. The first is bare W(110), and the second is each member in turn"], "method": "Plane-wave PAW DFT, on periodic slabs. Learned potentials quenched any glass and proposed the poses and paths, and r²SCAN+rVV10 refined the lowest, so it gives the structures, bond lengths and charges. The other functionals' energies are single points on those structures, with hybrids only where the slab has a gap. A lower pose or path may exist, and only a few sorts of first reaction were searched. On a layer those were up to three sorts at what is left of the surface, and one attack on the inhibitor.", "known_errors": "Such calculations failed our test of whether they predict a measured selectivity. A kinetic rule, which we fixed beforehand, turned their energies into a call of growth on one surface, on the other, or with no selectivity. It was right for 22 of 50 published cases (44%), where always saying “no selectivity” is right for 25. Of the 25 selective cases it got 6 and had 3 backwards, and it called 9 of the other 25 selective. Where all the functionals agreed it was right for 19 of 38. On 24 further cases it got 11, as does that same guess. This tests the slabs, the energies and that rule together, and says nothing of any one energy's accuracy. The simpler comparisons of rates that are given here weren't tested themselves, and neither they nor the methods' agreement should be read as a forecast of whether or where a film grows. Each surface is one small, ideal patch, which is taken to stay as it is. A rate is that of the most reactive site that was found, however scarce, so a face with few such sites can seem as reactive as one with many. Steps, grain boundaries, dirt, later reactions, the precursor's decomposition in the gas and the growth of nuclei are left out, so a ratio of first steps' rates isn't a film's selectivity. This method's transition states missed our check against measurements: r²SCAN+rVV10 put 18 of 19, mostly of small molecules on silicon and metals, lower against the gas than experiments do, and was off by 0.38 eV on average (76% of their mean size, or 3.7 decades in a rate at 250 °C), and rev-vdW-DF2 by 0.30 eV (59%). A second check judged r²SCAN+rVV10's mean errors by pass marks that we fixed beforehand. Its measurements are mostly of small molecules, and its desorptions mostly of weakly bound ones, near 200 K. The 55 free-energy barriers to desorption from metals were 22% off, mostly too high, which passes, but is no better than guessing one value for all (rev-vdW-DF2 was 30% off, mostly too low, and misses). Without Au and Ag r²SCAN+rVV10's error is 32%, which would miss. The 31 on bare oxides and graphite were 18% off, which passes (rev-vdW-DF2 was 29% off, and misses). The 20 prefactors of desorption were 1.5 decades off, mostly too high, which only just passes, but is no better than guessing one value for all. The 16 free-energy barriers to a first reaction on metals were 26% off, mostly too low, which misses (rev-vdW-DF2 was 26% off, mostly too low, and misses). The 14 free-energy barriers to a layer's decomposition on metals were 51% off, mostly too high, which misses, and is no better than guessing one value for all (rev-vdW-DF2 was 50% off, and misses). The worst was four times too high, in a perfect layer that left its fragments no free site, and 3 more layers gave no value. The 10 chances that a precursor reacts at a collision were 4.2 decades off, too high in 8, which misses, and is no better than guessing one value for all (rev-vdW-DF2 was 4.0 decades off, too high in 8, and misses). About half of those references are our estimates from the dose that saturates a face, whereas the calculation is for its best site. The 12 chances that H₂ or CH₄ reacts at a collision with a metal were 1.6 decades off, too high in 12, which passes (rev-vdW-DF2 was 1.0 decades off, too high in 10, and passes). The 43 full layers' densities were 27% off, which misses. On metals the outcome was right for 42 of 43 molecules that react on heating, and 18 of 27 that leave whole, which misses. Another 5 of its slowest cases hadn't ended. No rate was checked for a precursor of Mo, Ru or Hf, on a native oxide, or for any precursor on a layer.", "definitions": "Energies are electronic ones, in eV, with no zero-point term. A binding energy, a top and a reaction energy count from the surface and the molecule apart, and are negative where they lie lower. A reaction's top is its highest saddle, or what stands in for one, and its products may lie higher still. Its barrier is that top above the whole molecule's bound state, as it's given. No barrier was searched between that state and the gas or a path's start, so the desorption barrier is taken as the binding's size. A reaction's values are those of the site where its path was followed, and its product may lie lower at another. A table of the fastest reaction's rates takes each method's own fastest at each temperature. But on a layer each reaction's way in from the gas was followed too, and gives the top where it's the harder step. A layer's loss counts from the intact layer, with any co-reactant apart. It's that of one of the better-held molecules, so a weaker one may go sooner, and the last ones later. A method that has no value for it is given r²SCAN+rVV10's in the fates. Those and the uptakes are a freshly dosed layer's, before any co-reactant. A star marks what is bound to the surface, and ·H a molecule or ligand that has taken up a hydrogen.", "rates": {"about": "Rates are by transition-state theory, from each named method's energies on r²SCAN+rVV10's structures, with a value for each temperature. The spread is the range of the methods' logarithms. rev-vdW-DF2 and optB88-vdW are close kin, so their agreement shows little. Gases are ideal, with their translation, rigid rotation, symmetry number and spin. Calculated vibrations are r²SCAN+rVV10's harmonic ones, of the whole molecule and of the surface's light atoms that it engages. A small imaginary one counts as real, and any under 50 cm⁻¹ is raised to that. Estimated vibrations come from a rule of ours, which turns a gas's rigid motions into soft vibrations and is fitted to calculated ones, so their prefactors are only typical ones. On 919 calculated states, most of them outside that fit, it misses the free energy's thermal part by 12% on average (about 13-fold in a rate at 280 °C), and by far more with bulky ligands, so it's shifted to match a like calculated state where there is one. For a bulky precursor that is bonded or reacting on an insulator's layer, that shift instead comes from fits of ours to how tightly its structure is held, made on about 4,000 calculated states. With each face left out in turn, they miss those states' thermal part by 5% on average (about threefold in a rate at 250 °C). They're less sure in the most crowded states, and at a top that is no saddle. On a conductor's layer the same fits are used, and are less sure, since they were made on insulators. They're corrected there by half of their mean miss on the clean face, for that precursor or else for others. Every site is taken to cover 0.2 nm², to match the calculated one, to ignore its neighbours and to trap each molecule that strikes it while it's empty. Desorption follows from that by detailed balance. “At once” marks a constant over kT/h, about 10¹³ s⁻¹, where this theory fails and no spread is given. A reaction's rate is how fast an unreacted site is converted for good, if that were its only reaction. A product can fall back until its by-product leaves, or until a further step uses it up, which is assumed to take a second. Only the time that a site spends unreacted is counted, so a rate can exceed that step's. A reaction with no barrier, whose product lies below the bound molecule, is taken straight from the gas, with no wait as that molecule, so its rate is an upper limit. A layer's group that leaves as a molecule counts as lost only once it's in the gas. An H atom that splits off an arriving molecule on a metal is assumed not to return. The rate includes the wait for a molecule, so it can't exceed the collisions, and methods that all reach that limit may still differ on the barrier. Tunnelling, other conformers and a weakly bound molecule's free gliding are left out, so the spread isn't the whole error. These are single steps on an ideal face, and not rates of growth.", "celsius": [150, 250, 350], "pressures_Pa": {"precursor": 10, "inhibitor": 100, "co-reactant": 100}}, "surfaces": {"W(110)": {"is": "bare W(110)", "work_function_eV": {"r²SCAN+rVV10": 4.99}}, "HfO₂": {"is": "amorphous HfO₂ with 6.7 OH per nm²", "note": "This is one patch of 1.2 nm² of one glass, whose sites differ from each other and from other patches'.", "slab's_band_edges_from_the_vacuum_eV": {"r²SCAN+rVV10": {"highest_filled": -5.69, "lowest_empty": -1.4}, "HSE06-D3(BJ)": {"highest_filled": -6.39, "lowest_empty": -1.07}}}}, "precursor_on_the_clean_surfaces": {"W(110)": {"cell": "1.13 nm², 64 atoms before the gas, 3×3 k-points and 510 eV", "whole_molecule": {"held_by": "3 bonds between its Hf and the face's W and 3 bonds between its N and the face's W", "shortest_distances_Å": {"its Hf to the face's W": 2.97, "its N to the face's W": 2.3}, "its_most_stretched_bond": "Hf–N, by 7%", "bader_charge_of_the_bound_molecule_e": -0.37, "binding_energy_eV": {"r²SCAN+rVV10": -4.02, "rev-vdW-DF2": -3.41, "optB88-vdW": -3.36, "spread": "0.66 eV (16%)"}, "vibrations": "calculated", "desorption": {"log10_rate_constant_per_second": {"r²SCAN+rVV10": [-23.7, -14.6, -8.5], "rev-vdW-DF2": [-16.6, -8.8, -3.6], "optB88-vdW": [-15.9, -8.3, -3.2], "spread": [7.8, 6.3, 5.3]}}}, "fastest_reaction_by_r²SCAN+rVV10_at_250_C": {"equation": "Hf(NMe₂)₄ → C₈H₂₃HfN₄* + H*, by C–H scission", "sort": "scission of one of its C–H bonds", "lengths_at_its_top_Å": {"C–H, parting": 1.48}, "bader_charge_of_the_gas's_atoms_at_its_end_e": -1.24, "reaction_energy_eV": {"r²SCAN+rVV10": -4.89, "rev-vdW-DF2": -4.13, "optB88-vdW": -3.96, "spread": "0.93 eV (19%)"}, "vibrations": "calculated"}, "other_reactions": [{"equation": "Hf(NMe₂)₄ → Hf(NMe₂)₃* + NMe₂*", "doubts": ["Some of these results are doubtful; see the notes after them."], "r²SCAN+rVV10": {"reaction_energy_eV": -4.24}, "notes_on_the_results": {"doubts": ["At 250 °C its product mostly falls back.", "One of its bonds parts where no saddle was located, so its saddle is that of another stage."]}}]}, "HfO₂": {"cell": "1.19 nm², 105 atoms before the gas, 1×1 k-points and 540 eV", "doubts": ["Some of these results are doubtful; see the notes after them."], "whole_molecule": {"held_by": "1 bond between its Hf and the face's O, 1 bond between its N and the face's Hf and 1 hydrogen bond between its N and the face's H", "shortest_distances_Å": {"its Hf to the face's O": 2.13, "its N to the face's Hf": 2.33, "its N to the face's H": 1.88}, "its_most_stretched_bond": "Hf–N, by 11%", "bader_charge_of_the_bound_molecule_e": 0.07, "binding_energy_eV": {"r²SCAN+rVV10": -2.19, "rev-vdW-DF2": -1.83, "optB88-vdW": -2.14, "HSE06-D3(BJ)": -2.18, "ωB97M-V": -2.24, "spread": "0.41 eV (19%)"}, "vibrations": "calculated", "desorption": {"log10_rate_constant_per_second": {"r²SCAN+rVV10": [-2.5, 2.2, 5.5], "rev-vdW-DF2": [1.7, 5.7, 8.3], "optB88-vdW": [-1.9, 2.7, 5.9], "HSE06-D3(BJ)": [-2.4, 2.3, 5.5], "ωB97M-V": [-3.2, 1.7, 5.0], "spread": [4.9, 4.0, 3.3]}}}, "fastest_reaction_by_r²SCAN+rVV10_at_250_C": {"equation": "O–H* + Hf(NMe₂)₄ → O–Hf(NMe₂)₃* + HNMe₂", "doubts": ["Some of these results are doubtful; see the notes after them."], "sort": "exchange of its NMe₂ with the face's O–H", "lengths_at_its_top_Å": {"O–H, parting": 1.1, "H–N, forming": 1.5, "Hf–O, forming": 2.56}, "desorption_barrier_of_the_by_product_eV": {"r²SCAN+rVV10": 1.08, "rev-vdW-DF2": 0.94, "optB88-vdW": 1.08, "HSE06-D3(BJ)": 0.92, "ωB97M-V": 1.17, "spread": "0.25 eV (23%)"}, "vibrations": "calculated and estimated", "notes_on_the_results": {"doubts": ["Another proposed path, which might be lower, came to nothing in DFT."]}}, "other_reactions": [{"equation": "Hf(NMe₂)₄ → HfC₈H₂₄N₄(H)*, with what it took from the face in brackets", "no_result": "DFT followed it, but its top, its product or its rate was unsound, so its values are left out. As calculated it wasn't clearly faster than those that are given, though it might be."}, {"equation": "Hf(NMe₂)₄ → Hf(NMe₂)₃* + NMe₂*", "no_result": "DFT followed it, but its top, its product or its rate was unsound, so its values are left out. As calculated it wasn't clearly faster than those that are given, though it might be."}], "notes_on_the_results": {"doubts": ["The face has rearranged under the bound molecule, in that 1 of its Hf–O bonds parted. The binding includes that, and no barrier to it was searched for."]}}}, "inhibitor_on_the_clean_surfaces": {"W(110)": {"cell": "1.13 nm², 64 atoms before the gas, 3×3 k-points and 540 eV", "whole_molecule": {"held_by": "1 bond between its O and the face's W", "shortest_distances_Å": {"its O to the face's W": 2.05}, "its_most_stretched_bond": "O–H, by 4%", "bader_charge_of_the_bound_molecule_e": -0.1, "binding_energy_eV": {"r²SCAN+rVV10": -2.02, "rev-vdW-DF2": -1.74, "optB88-vdW": -1.84, "spread": "0.28 eV (14%)"}, "vibrations": "calculated", "desorption": {"log10_prefactor_per_second_at_250_C": 19.5, "log10_rate_constant_per_second": {"r²SCAN+rVV10": [-4.1, 0.4, 3.4], "rev-vdW-DF2": [-0.9, 3.0, 5.6], "optB88-vdW": [-2.0, 2.1, 4.9], "spread": [3.2, 2.6, 2.2]}}}, "fastest_reaction_by_r²SCAN+rVV10_at_250_C": {"equation": "BuPO₃H₂ → O₂P(OH)Bu* + H*, by O–H scission", "doubts": ["Some of these results are doubtful; see the notes after them."], "sort": "scission of its O–H bond", "lengths_at_its_top_Å": {"O–H, parting": 1.14}, "bader_charge_of_the_gas's_atoms_at_its_end_e": -1.26, "vibrations": "calculated", "notes_on_the_results": {"doubts": ["Its reaction energy is that of a lower form of the product, to which no way was calculated."]}}, "other_reactions": [{"equation": "BuPO₃H₂ → C₄H₁₀O₃P* + H*, by C–H scission", "doubts": ["Some of these results are doubtful; see the notes after them."], "notes_on_the_results": {"doubts": ["Its reaction energy is that of a lower form of the product, to which no way was calculated."]}}]}, "HfO₂": {"cell": "1.19 nm², 105 atoms before the gas, 1×1 k-points and 540 eV", "whole_molecule": {"held_by": "1 bond between its O and the face's Hf and 2 hydrogen bonds between its H and the face's O", "shortest_distances_Å": {"its O to the face's Hf": 2.17, "its H to the face's O": 1.44}, "its_most_stretched_bond": "O–H, by 10%", "bader_charge_of_the_bound_molecule_e": -0.06, "binding_energy_eV": {"r²SCAN+rVV10": -2.2, "rev-vdW-DF2": -1.91, "optB88-vdW": -2.15, "HSE06-D3(BJ)": -2.32, "ωB97M-V": -2.15, "spread": "0.41 eV (19%)"}, "vibrations": "calculated", "desorption": {"log10_prefactor_per_second_at_250_C": 20.8, "log10_rate_constant_per_second": {"r²SCAN+rVV10": [-5.4, -0.3, 3.0], "rev-vdW-DF2": [-1.9, 2.5, 5.4], "optB88-vdW": [-4.8, 0.1, 3.4], "HSE06-D3(BJ)": [-6.8, -1.5, 2.1], "ωB97M-V": [-4.7, 0.2, 3.5], "spread": [4.9, 4.0, 3.3]}}}, "fastest_reaction_by_r²SCAN+rVV10_at_250_C": {"equation": "OH* + BuPO₃H₂ → O₂P(OH)Bu* + H₂O", "doubts": ["Some of these results are doubtful; see the notes after them."], "sort": "condensation of its O–H with the face's O–H group", "lengths_at_its_top_Å": {"O–H, parting": 1.61, "H–O, forming": 0.99, "Hf–O, forming": 2.83}, "vibrations": "calculated and estimated", "log10_prefactor_per_second_at_250_C": 12.7, "notes_on_the_results": {"doubts": ["Another proposed path, which might be lower, came to nothing in DFT.", "One of its bonds parts where no saddle was located, so its saddle is that of another stage."]}}, "other_reactions": [{"equation": "BuPO₃H₂ → PC₄H₁₀O₃* + H*", "notes_on_the_results": {"doubts": ["No barrier was found."]}}, {"equation": "BuPO₃H₂ → O₂P(OH)Bu* + H*, by O–H scission", "doubts": ["Some of these results are doubtful; see the notes after them."], "notes_on_the_results": {"doubts": ["At 250 °C its product mostly falls back.", "Another proposed path, which might be lower, came to nothing in DFT."]}}]}}, "inhibitor_layers": {"W(110)": {"form": "a layer of PC₄H₁₀O₃ from BuPO₃H₂, held by O–W bonds (BuPO₃H₂ → PC₄H₁₀O₃* + ½ H₂)", "doubts": ["Some of these results are doubtful; see the notes after them."], "molecules_in_the_cell": 8, "molecules_per_nm2": 5.4, "height_Å": 8.8, "bonds_to_the_face": {"O–W": {"for_each_molecule": 2.2, "mean_Å": 2.17}}, "share_of_the_face_hidden_from_above": 1.0, "widest_opening_from_above_Å": 0.1, "widest_opening_with_one_missing_Å": 0.1, "energy_of_adding_the_first_eV": {"r²SCAN+rVV10": -2.98, "rev-vdW-DF2": -2.68, "optB88-vdW": -2.82, "spread": "0.30 eV (10%)"}, "loss_by_heat": {"equation": "PC₄H₁₁O₃* → PC₄H₁₀O₂* + HO*", "doubts": ["An acid's layer on a metal may also decompose by C–H scission, which wasn't searched, and so may go far sooner than this.", "Some of these results are doubtful; see the notes after them."], "vibrations": "estimated", "notes_on_the_results": {"doubts": ["By r²SCAN+rVV10 at 250 °C its product mostly falls back, so its rate of crossing is an upper limit on its decomposing by this path.", "Its top has no imaginary vibration among the atoms that were moved, so it's very flat, or needs more of the face to move.", "In PC₄H₁₁O₃* → PC₄H₁₀O₂* + HO* nothing was followed to the gas. Its products lie where the path ended, which may be far above their lowest places. So the molecule may decompose nearly as fast as it crosses that top."]}}, "loss_by_H₂O": {"equation": "C₄H₁₀O₃P* + H₂O → BuPO₃H₂ + OH*", "doubts": ["Some of these results are doubtful; see the notes after them."], "note": "In r²SCAN+rVV10 its top is crossed far faster than this, and the rate is set by the escape of what leaves.", "reaction_energy_with_the_by_product_in_the_gas_eV": {"r²SCAN+rVV10": 2.02, "rev-vdW-DF2": 1.66, "optB88-vdW": 1.89, "spread": "0.36 eV (18%)"}, "vibrations": "calculated", "notes_on_the_results": {"doubts": ["Bonds other than its own changed too, and the energies include that.", "The layer is crowded, in that its weakest molecule gains 0.5 eV less than a lone one in r²SCAN+rVV10. Any one molecule's loss can relieve that, so a fast loss may only thin the layer.", "At the end of the path of C₄H₁₀O₃P* + H₂O → BuPO₃H₂ + OH*, what should leave has given a proton back to the co-reactant. So that state isn't the equation's products, and no energy is given for those on the surface."]}}, "notes_on_the_results": {"doubts": ["The program warned of the cell with 8 molecules (density in vacuum).", "The program warned of the cell with 9 molecules (density in vacuum)."]}}, "HfO₂": {"form": "a layer of PC₄H₁₀O₃ from BuPO₃H₂, held by O–Hf bonds, in place of some of the face's OH (BuPO₃H₂ + OH* → PC₄H₁₀O₃* + H₂O)", "doubts": ["Some of these results are doubtful; see the notes after them."], "molecules_in_the_cell": 4, "molecules_per_nm2": 3.3, "height_Å": 5.4, "bonds_to_the_face": {"O–Hf": {"for_each_molecule": 2.0, "mean_Å": 2.19}}, "hydrogen_bonds": {"the face's O–H to its O": {"for_each_molecule": 0.5, "mean_Å": 2.08}, "its O–H to the face's O": {"for_each_molecule": 0.5, "mean_Å": 1.73}}, "share_of_the_face_hidden_from_above": 0.93, "widest_opening_from_above_Å": 1.6, "widest_opening_with_one_missing_Å": 3.3, "face's_protons_left_in_the_cell": {"O–H": 4}, "energy_of_adding_the_first_eV": {"r²SCAN+rVV10": -2.15, "rev-vdW-DF2": -1.81, "optB88-vdW": -2.03, "HSE06-D3(BJ)": -2.25, "ωB97M-V": -2.28, "spread": "0.47 eV (22%)"}, "loss_by_heat": {"equation": "C₄H₁₀O₃P* + H* → BuPO₃H₂", "doubts": ["Some of these results are doubtful; see the notes after them."], "note": "In r²SCAN+rVV10 its top is crossed far faster than this, and the rate is set by the escape of what leaves.", "reaction_energy_with_the_by_product_in_the_gas_eV": {"r²SCAN+rVV10": 4.0, "rev-vdW-DF2": 3.52, "optB88-vdW": 3.91, "HSE06-D3(BJ)": 4.0, "ωB97M-V": 4.18, "spread": "0.66 eV (16%)"}, "vibrations": "calculated and estimated", "notes_on_the_results": {"doubts": ["Its top has no imaginary vibration among the atoms that were moved, so it's very flat, or needs more of the face to move.", "The layer is crowded, in that its weakest molecule gains up to 0.8 eV less than a lone one in r²SCAN+rVV10. Any one molecule's loss can relieve that, so a fast loss may only thin the layer."]}}, "loss_by_H₂O": {"equation": "C₄H₁₀O₃P* + H₂O → BuPO₃H₂ + OH*", "doubts": ["Some of these results are doubtful; see the notes after them."], "note": "In r²SCAN+rVV10 its top is crossed far faster than this, and the rate is set by the escape of what leaves.", "reaction_energy_with_the_by_product_adsorbed_eV": {"rev-vdW-DF2": 0.0, "optB88-vdW": -0.08, "HSE06-D3(BJ)": 0.04, "ωB97M-V": -0.06}, "reaction_energy_with_the_by_product_in_the_gas_eV": {"r²SCAN+rVV10": 2.16, "rev-vdW-DF2": 1.96, "optB88-vdW": 2.25, "HSE06-D3(BJ)": 2.34, "ωB97M-V": 2.32, "spread": "0.38 eV (18%)"}, "vibrations": "calculated", "notes_on_the_results": {"doubts": ["Its saddle is very loose, or another motion's.", "This is of H₂O's binding. The face has rearranged under the bound molecule, in that 1 of its Hf–O bonds parted. The binding includes that, and no barrier to it was searched for.", "The layer is crowded, in that its weakest molecule gains up to 0.8 eV less than a lone one in r²SCAN+rVV10. Any one molecule's loss can relieve that, so a fast loss may only thin the layer."]}}, "notes_on_the_results": {"doubts": ["A proton moved as the first molecule relaxed, so that its energy is that of PC₄H₉O₃, and not quite its equation's.", "Its first molecule's energy is -2.15 eV in r²SCAN+rVV10, where the separate calculation of its reactions on the clean face gave -1.65, at another site or in another pose or cell."]}}}, "precursor_on_a_full_layer": {"W(110)": {"note": "These take the layer as given, though r²SCAN+rVV10 doesn't show it to stay at 150 or 250 or 350 °C.", "cell": "1.48 nm², with 228 atoms in the slab and its layer, 2×2 k-points and a cutoff of 540 eV", "whole_molecule": {"held_by": "no bond or hydrogen bond, going by distances", "shortest_distances_Å": {"its Hf to an inhibitor's H": 3.14}, "height_of_its_Hf_above_the_undisturbed_layer's_highest_heavy_atom_Å": 3.0, "bader_charge_of_the_bound_molecule_e": 0.02, "binding_energy_eV": {"r²SCAN+rVV10": -0.69, "rev-vdW-DF2": -0.64, "optB88-vdW": -0.97, "spread": "0.33 eV (48%)"}, "vibrations": "estimated", "desorption": {"log10_rate_constant_per_second": {"r²SCAN+rVV10": [12.2, "at once", "at once"], "rev-vdW-DF2": [12.8, "at once", "at once"], "optB88-vdW": [8.8, 10.8, 12.1], "spread": [4.0, null, null]}}}}, "HfO₂": {"cell": "1.19 nm², with 169 atoms in the slab and its layer, 1×1 k-points and a cutoff of 540 eV", "not_searched": ["The clean face's reaction Hf(NMe₂)₄ → Hf(NMe₂)₃* + NMe₂* wasn't searched here."], "whole_molecule": {"held_by": "no bond or hydrogen bond, going by distances", "shortest_distances_Å": {"its Hf to an inhibitor's H": 3.25}, "height_of_its_Hf_above_the_undisturbed_layer's_highest_heavy_atom_Å": 2.3, "bader_charge_of_the_bound_molecule_e": 0.03, "binding_energy_eV": {"r²SCAN+rVV10": -0.78, "rev-vdW-DF2": -0.69, "optB88-vdW": -1.05, "HSE06-D3(BJ)": -0.8, "ωB97M-V": -0.87, "spread": "0.36 eV (46%)"}, "vibrations": "estimated", "desorption": {"log10_prefactor_per_second_at_250_C": 19.1, "log10_rate_constant_per_second": {"r²SCAN+rVV10": [11.1, 12.6, "at once"], "rev-vdW-DF2": [12.2, "at once", "at once"], "optB88-vdW": [7.9, 10.1, 11.5], "HSE06-D3(BJ)": [10.9, 12.5, "at once"], "ωB97M-V": [10.0, 11.8, 12.9], "spread": [4.3, null, null]}}}, "other_reactions": [{"equation": "Hf(NMe₂)₄ → HfC₈H₂₄N₄(H)*, with what it took from the face in brackets", "doubts": ["Some of these results are doubtful; see the notes after them."], "r²SCAN+rVV10": {"reaction_energy_eV": 0.15}, "notes_on_the_results": {"doubts": ["At 250 °C its product mostly falls back.", "Its saddle wasn't followed down to the reactants and the products.", "Its product has a HfC₈H₂₅N₄ with no bond to the face or the layer. Whether that would stay wasn't calculated."]}}]}}, "precursor_on_a_layer_with_one_molecule_missing": {"HfO₂": {"cell": "1.19 nm², with 153 atoms in the slab and its layer, 1×1 k-points and a cutoff of 540 eV", "not_searched": ["The clean face's reaction Hf(NMe₂)₄ → Hf(NMe₂)₃* + NMe₂* wasn't searched here."], "whole_molecule": {"held_by": "hydrogen bonding of its N to an inhibitor's H", "shortest_distances_Å": {"its N to an inhibitor's H": 1.78}, "height_of_its_Hf_above_the_undisturbed_layer's_highest_heavy_atom_Å": -0.7, "bader_charge_of_the_bound_molecule_e": 0.08, "binding_energy_eV": {"r²SCAN+rVV10": -1.02, "rev-vdW-DF2": -0.86, "optB88-vdW": -1.27, "HSE06-D3(BJ)": -1.09, "ωB97M-V": -1.07, "spread": "0.41 eV (40%)"}, "vibrations": "estimated", "desorption": {"log10_prefactor_per_second_at_250_C": 19.1, "log10_rate_constant_per_second": {"r²SCAN+rVV10": [6.9, 9.3, 10.8], "rev-vdW-DF2": [8.8, 10.8, 12.1], "optB88-vdW": [3.9, 6.9, 8.8], "HSE06-D3(BJ)": [6.1, 8.6, 10.3], "ωB97M-V": [6.3, 8.8, 10.4], "spread": [4.9, 3.9, 3.3]}}}, "fastest_reaction_by_r²SCAN+rVV10_at_250_C": {"equation": "O–H* + Hf(NMe₂)₄ → O–Hf(NMe₂)₃* + HNMe₂, where the product has changes beyond this equation (1 more N–H bond formed with the surface's H)", "doubts": ["Some of these results are doubtful; see the notes after them."], "sort": "exchange of its NMe₂ with the face's O–H", "lengths_at_its_top_Å": {"O–H, parting": 1.19, "H–N, forming": 1.33, "Hf–O, forming": 3.29}, "vibrations": "calculated and estimated", "log10_prefactor_per_second_at_250_C": 8.6, "notes_on_the_results": {"doubts": ["Other bonds changed too, or an inhibitor was pushed up, and the energies include that."]}}, "other_reactions": [{"equation": "Hf(NMe₂)₄ → its products* (H–N formed)", "doubts": ["Some of these results are doubtful; see the notes after them."], "r²SCAN+rVV10": {"reaction_energy_eV": -1.77}, "notes_on_the_results": {"doubts": ["No barrier was found.", "At 250 °C its product mostly falls back.", "That nothing hinders its way from the gas is the learned potential's finding alone.", "Other bonds changed too, or an inhibitor was pushed up, and the energies include that."]}}]}}, "comparison": {"about": "These are calculated steps on ideal slabs, and no forecast of whether or where a film grows, even where the methods agree. A rule that we built on such steps called 22 of 50 published cases of selective deposition rightly (44%), where always saying “no selectivity” gets 25. What follows comes from the same states as the rates above. The precursor's uptake is how often an empty site gains it for at least a second. Where the bound molecule stays that long, every collision is assumed to count, less any that a calculated saddle before that state turns back. Otherwise it's the collisions times the chance of its likeliest reaction that leaves its central atom there. It has a range where a product can fall back or carry that atom off, or where the whole molecule, if it ignored its neighbours, would fill most sites but leaves within a second, as the further step that uses that state up takes a second or no time. Where r²SCAN+rVV10 has a by-product leave within that second, its calculated exit is the further step, and gives no range. By our own criterion the inhibitor stays where a lone molecule takes the layer's form within 100 s at 100 Pa, and then can't return to the gas within a second. A form that loses an H to a metal, or an acidic one to a bare metallic nitride's N or a metal's adsorbed O (whose hop to the metal is assumed), stays instead unless it's over 0.2 eV uphill in free energy, with that H adsorbed or gone as H₂ at 0.1 Pa, and always where we lack the H's energy. The layer is then taken to be complete, unless heat removes one of its molecules, or takes one over the top of a scission on a metal (other than a β hydrogen's), within a second, which may only thin it, and the precursor then has no rate. Nor has it where a form that wouldn't last crosses such a top, or loses one of two fragments other than H, sooner than it returns to the gas. Otherwise, where no form stays the surface is taken to be clean, though a few molecules may still break there, and where only another form does, whose layer wasn't calculated, the precursor has no rate. A layer is full by our own cut-off on what a further molecule gains, and a missing molecule's site is as it was before the inhibitor came. Further bonds, cross-links and reactions of a molecule's leftover ligands are left out, and only a few sorts of loss were searched. A form that has given off a by-product is assumed not to return, though on a hydroxylated oxide it might, by taking a neighbouring OH's proton.", "the_inhibitor's_fate": {"W(110)": {"note": "These leave out a possible way of decomposing, which wasn't searched.", "r²SCAN+rVV10": ["thins or decomposes", "thins or decomposes", "thins or decomposes"], "rev-vdW-DF2": ["thins or decomposes", "thins or decomposes", "thins or decomposes"], "optB88-vdW": ["thins or decomposes", "thins or decomposes", "thins or decomposes"]}, "HfO₂": {"r²SCAN+rVV10": ["stays", "stays", "stays"], "rev-vdW-DF2": ["stays", "stays", "stays"], "optB88-vdW": ["stays", "stays", "stays"], "HSE06-D3(BJ)": ["stays", "stays", "stays"], "ωB97M-V": ["stays", "stays", "stays"]}}, "log10_of_the_precursor's_uptake_on_W(110)_over_that_on_HfO₂": {"without the inhibitor": {"r²SCAN+rVV10": [0.0, 0.0, 0.0], "rev-vdW-DF2": [0.0, 0.0, 0.2], "optB88-vdW": [0.0, 0.0, 0.0], "spread": [0.0, 0.0, 0.2]}}, "at_250_C": {"without the inhibitor": "By r²SCAN+rVV10, on W(110) the precursor binds by 4.0 eV and stays, and is assumed to be taken up at every collision, which is an upper limit, as any barrier on its way in is left out. On HfO₂ the precursor is taken up by reacting (O–H* + Hf(NMe₂)₄ → O–Hf(NMe₂)₃* + HNMe₂), at about 10^4 s⁻¹. Its calculated uptake is within tenfold on the two by all 3 methods. It's over 1 s⁻¹ on both by all 3 methods."}}}